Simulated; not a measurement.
{"formula": "TlBiS2", "space_group": "R-3m", "property": "relaxed structure and ground state", "method": {"name": "B3LYP", "program": "dft", "in_general": "The crystal is relaxed with density functional theory in a plane-wave PAW code, using B3LYP, a hybrid functional that was fitted to molecules, with a fifth of exact exchange, with spin. DFT starts from a learned potential's guess (PET-MAD or PET-OMat) where that lies near the starting structure, and from the starting structure too where the guess goes far. A few collinear magnetic orders are tried wherever a moment survives, and the relaxation keeps the starting symmetry unless such an order lowers it. All this is at 0 K, for perfectly ordered crystals, without zero-point energy, spin–orbit coupling, a Hubbard U or long-range dispersion forces. Here r²SCAN relaxes each crystal first and searches its magnetic orders. B3LYP then relaxes it again on a coarser k-mesh, and its energy is corrected to the usual mesh by the change that r²SCAN shows between the two. In HSE06, where we tested it, that leaves an error of about 2 meV per atom in an insulator, and up to 20 in a metal. Where both functionals give a crystal no moments and a gap of over 0.15 eV, and r²SCAN shows that the coarser mesh displaces its structure, that is corrected in the same way.", "caveats": ["Spin–orbit coupling, which is left out, may narrow or close this gap. In our tests on 266 insulators with bismuth, pooled over methods from PBE and r²SCAN to hybrids and G₀W₀, it took 0.45 eV off the gap in the median, and up to 1.7."]}, "values": {"volume_Å3_per_atom": 29.04, "density_g_per_cm3": 6.82, "formation_energy_eV_per_atom": -0.448, "band_gap_eV": 1.55, "least_direct_gap_eV": 1.55, "magnetic_order": "none"}, "structure": {"cell": {"a": 4.206, "c": 22.745}, "sites": [["Tl", "3a", 0, 0, 0], ["Bi", "3b", 0, 0, 0.5], ["S", "6c", 0, 0, 0.2352]], "relaxed_in": "B3LYP", "starting_structure": "a measured one from the Crystallography Open Database", "before_relaxation": {"space_group": "R-3m", "cell": {"a": 4.104, "c": 21.872}, "sites": [["Tl", "3a", 0, 0, 0], ["Bi", "3b", 0, 0, 0.5], ["S", "6c", 0, 0, 0.2376]]}}, "measured": ["Measured at 295 K: a = 4.104 Å and c = 21.872 Å (Teske and Bensch, Acta Crystallographica E, 2006; COD 2209681). The relaxed volume is 9.2% larger. In the measured cell, the relaxed fractional coordinates put every atom within 0.06 Å of its measured place."], "notes_on_the_results": {"notes": ["Relaxed TlBiS₂: space group R-3m, 4 atoms in the primitive cell, 29.04 Å³ per atom, 6.82 g/cm³", "Neighbours: Tl has 6 S at 3.30 Å [TlS₆ octahedron, angles 79 to 101°]. Bi has 6 S at 2.89 Å [BiS₆ octahedron, angles 86 to 94°]. S has 3 Bi at 2.89 Å and 3 Tl at 3.30 Å.", "Formation energy: −0.448 eV per atom, from hcp Tl (space group P6_3/mmc), rhombohedral Bi (space group R-3m) and orthorhombic S₈ (space group Fddd).", "Magnetism: no moments.", "r²SCAN had relaxed the crystal to 27.32 Å³ per atom.", "Band gap (B3LYP): 1.55 eV, direct, at Γ. Spin–orbit coupling, which is left out, may narrow or close this gap. In our tests on 266 insulators with bismuth, pooled over methods from PBE and r²SCAN to hybrids and G₀W₀, it took 0.45 eV off the gap in the median, and up to 1.7. On this structure r²SCAN's gap is 0.88 eV, and direct."]}, "run_times": {"this_calculation": ["r²SCAN single point, 3 runs (4 atoms): from 3 s (392 k-points) to 4 s (100 k-points, spin-polarised) on 4 vCPUs, summing to 10 s.", "r²SCAN relaxation, 2 runs (4 atoms): 5 s (196 k-points, 4 steps) and 8 s (392 k-points, 5 steps) on 4 vCPUs (Intel Xeon).", "B3LYP relaxation (4 atoms, 81 k-points, 5 steps): 12 s on 16 vCPUs (AMD EPYC).", "r²SCAN single point with band energies, 2 runs (4 atoms, 242 k-points): 3 s (bands at 3 k-points) and 5 s (bands at 150 k-points) on 4 vCPUs (AMD EPYC).", "B3LYP single point (4 atoms, 196 k-points): 15 s on 16 vCPUs (Intel Xeon).", "B3LYP single point with band energies (4 atoms, 196 k-points, bands at 1 k-point): 12 s on 16 vCPUs (AMD EPYC).", "Together these used 12 vCPU-minutes."]}}